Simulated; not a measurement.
{"formula": "MgMn3CrO8", "space_group": "C2/m", "property": "a calculation that gave no result", "of": {"calculation": "magnetocrystalline anisotropy", "settings": {"functional": "r2SCAN", "self-consistent": false}}, "method": {"name": "magnetocrystalline anisotropy, for the crystal as relaxed in r²SCAN+U (U = 1.7 eV on Mn and 1 eV on Cr)", "program": "dft"}, "notes": ["The remaining notes are on the crystal's structure and ground state.", "In our tests on oxides, the gap in r²SCAN with a U missed measured ones by 0.5 eV on average, and was about as often too wide as too narrow.", "r²SCAN+U can choose the wrong magnetic order, or give one to a crystal that really has none."], "structure": {"cell": {"a": 9.886, "b": 5.76, "c": 5.747, "beta": 122.07}, "sites": [["Mg", "2a", 0, 0, 0], ["Mn", "2b", 0, 0.5, 0], ["Mn", "4f", 0.25, 0.25, 0.5], ["Cr", "2d", 0, 0.5, 0.5], ["O", "4i", 0.2412, 0, 0.703], ["O", "4i", 0.2593, 0, 0.2866], ["O", "8j", 0.0227, 0.2686, 0.2607]], "relaxed_in": "r²SCAN+U (U = 1.7 eV on Mn and 1 eV on Cr)", "starting_structure": "a calculated one from the Materials Project"}, "ground_state": {"method": "r²SCAN+U", "program": "dft", "energy_above_hull_meV_per_atom": 88, "magnetic_order": "ferrimagnetic"}, "notes_on_the_results": {"notes": ["The anisotropy is not settled, since the spins' response to spin–orbit coupling comes out unstable. An unstable response may be the method's fault, or the calculated collinear order may be no minimum.", "The remaining notes are on the crystal's structure and ground state.", "The crystal's relaxation began in space group P-1 with 13 atoms in the primitive cell, and ended within 0.03 Å of the higher symmetry of space group C2/m.", "Another structure of this formula, one from the Materials Project in space group Cm, lies 41 meV per atom below the crystal."]}, "run_times": {"this_calculation": ["r²SCAN single point with force-theorem magnetic anisotropy, stopped by an error, 3 runs (13 atoms, 5×5×5 k-mesh, spin-polarised): 21 to 44 s each on 16 vCPUs (Intel Xeon), summing to 96 s."]}}